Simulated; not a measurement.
{"material": "LaPt₂ on AlGaN₂(000-1)", "family": "contacts to nitride semiconductors", "design": {"semiconductor": "AlGaN2", "face": "(000-1)", "contact": "LaPt2"}, "name": "LaPt₂ on AlGaN₂(000-1)", "semiconductor": "AlGaN2", "semiconductor_face": "(000-1)", "contact": "LaPt2", "contact_structure": "relaxed from COD 1523578", "contact_space_group": "Fd-3m", "spin": "none, so any magnetic order is left out", "terminating_element": null, "segregated_element": null, "method": "Periodic cells of alternating semiconductor and contact, each with two interfaces and its own orientation of the contact, which takes the strain. The learned potential PET-MAD chose each cell's endings and arrangement. Our DFT code then relaxed all but the semiconductor's middle in r²SCAN (PAW, 480 eV). A barrier joins r²SCAN's Fermi level to the bulk's HSE06 band edges through the electrostatic potential in that middle, with spin–orbit coupling in the valence edge. It is the named face's, and the interface energy is the mean of that face's and the opposite one's. The interface energy is against the bulk semiconductor and the strained contact, whose strain energy is the learned potential's, at the chemical potentials given, which are in the middle of any range that is left free, and against the pure element for any added atoms. That with no reservoir has each cell at the potentials that favour it least, of those that the two crystals allow with the difference between the two mixed elements held as given. A relaxation has settled once its forces are under 0.12 eV/Å and the next step promises under 0.03 eV, or once they are under 0.35 eV/Å and two steps have gained under 0.03 eV.", "check_against_measurements": {"summary": "This method failed its comparison with measurements on such contacts. Against published electron barriers of 13 contacts on GaN and AlN, it was 1.16 eV off (root mean square), though studies of n-type and p-type layers differ by more than that among themselves. Within one study, the difference between two contacts was 1.00 eV off, which is worse than the 0.42 eV of predicting none. AlGaN₂, BN, most compounds and interface energies are unchecked. That comparison came before the search was made to favour stoichiometric faces, and a rerun of most of its cases was still worse than predicting none. The calculated gaps of GaN and AlN are 3.15 and 5.61 eV, against a measured 3.43 (Liu et al., MRS Proceedings) and 6.02 (Physical Review B 82, 075208, 2010). So these values are this method's, and aren't known to be a real contact's.", "properties": {}}, "notes": ["with one cell, the barrier is that of the arrangement found, and another search could give a different one", "across this face the ordered alloy is a stack of pure planes, and each face is tried with only three of its four endings, so which parent compound's layer the contact meets, and a surplus of up to a plane, needn't be a preference", "on this polar face the barrier is rough, as the potential's slope in the semiconductor's middle is followed in a straight line to the face", "every interface is clean and at 0 K; the search lets the outer 3 to 4 Å of each crystal mix, which for a reactive metal can take up most or all of the contact, as that may be only 11 Å thick", "the search is short and can miss the lowest arrangement, and the barriers have no image lowering or band bending", "the k-mesh is shifted to leave out the zone's centre, so states at a band's very edge aren't sampled; a negative barrier means that the Fermi level lies in the band, and its size is rough", "VASP supplied the band edges' small steps from the k-mesh to the true extrema, and the spin–orbit shift", "the two mixed elements' chemical potentials differ as the energies of formation of AlN and GaN do, or as nearly as the contact allows", "in choosing the cells, any more or less N than a stoichiometric face has was priced at whichever end of the semiconductor's range of chemical potentials favours it least", "AlGaN₂ is an ordered crystal, which stands for the alloy with equal parts", "the search could add or remove outer atoms, so the element that meets the contact needn't be the one that usually ends this face"], "electron_barrier_eV": 2.68, "hole_barrier_eV": 1.5, "hse06_band_gap_eV": 4.18, "interface_energy_J_per_m2": 1.5, "interface_energy_with_no_reservoir_J_per_m2": 1.71, "values_are": "means over the cells", "cells_without_a_result": 0, "barrier_standard_error_eV": 0.27, "barrier_standard_error_is": "from the 0.27 eV by which such a contact's cells usually scatter", "chemical_potentials_against_the_elements_eV": {"Al": -2.6, "Ga": -0.65, "N": -0.65, "La": -1.74, "Pt": -0.87}, "cells": [{"contact_face": "(111)", "contact_strains_percent": [-1.5, -1.5], "area_angstrom2": 25.7, "formula": "Al12Ga12La7N25Pt14", "electron_barrier_eV": 2.68, "hole_barrier_eV": 1.5, "interface_energy_J_per_m2": 1.5, "rough_electron_barrier_at_the_opposite_face_eV": -0.2, "k_mesh": [6, 6, 1], "largest_force_eV_per_angstrom": 0.239, "relaxation_settled": true, "thickest_mixed_layer_angstrom": 0.0, "contact_atoms": 21, "contact_atoms_over_3.6_angstrom_from_the_semiconductors": 15, "structure_from_the_learned_potential": {"lattice_angstrom": [[4.718, 2.724, 0.0], [-4.718, 2.724, 0.0], [-0.14, -1.017, 37.204]], "species": ["Pt", "Pt", "Pt", "La", "Pt", "La", "N", "Ga", "Ga", "N", "N", "N", "Ga", "Al", "Al", "Al", "N", "N", "N", "Ga", "Ga", "Ga", "N", "N", "N", "Al", "Al", "Al", "N", "N", "N", "Ga", "Ga", "Ga", "N", "N", "N", "Al", "Al", "Al", "N", "N", "N", "Ga", "Ga", "Ga", "N", "N", "N", "Al", "Al", "Al", "N", "N", "N", "Pt", "Pt", "La", "Pt", "Pt", "Pt", "La", "Pt", "La", "Pt", "Pt", "Pt", "La", "Pt", "La"], "cartesian_positions_angstrom": [[0.073, 1.878, -13.271], [-2.268, 3.232, -13.193], [2.434, 3.232, -13.146], [0.076, 4.581, -11.71], [-1.462, 1.659, -10.737], [1.659, 1.881, -10.336], [-0.266, 3.326, -9.861], [-1.52, 1.008, -8.252], [-0.041, 3.625, -8.01], [1.61, 2.759, -7.373], [4.657, 2.709, -7.32], [-1.52, 2.67, -7.212], [-3.13, 3.59, -7.338], [-1.517, 2.684, -5.336], [-0.066, -0.026, -5.384], [1.587, 2.79, -5.413], [-3.154, 3.637, -4.945], [-1.577, 0.898, -4.795], [0.014, 3.634, -4.817], [-3.145, 3.632, -2.846], [-1.573, 0.908, -2.846], [0.0, 3.632, -2.846], [-1.573, 2.724, -2.178], [0.0, 0.0, -2.178], [1.573, 2.724, -2.178], [-1.573, 2.724, -0.286], [0.0, 0.0, -0.286], [1.573, 2.724, -0.286], [-3.145, 3.632, 0.286], [-1.573, 0.908, 0.286], [0.0, 3.632, 0.286], [-3.145, 3.632, 2.252], [-1.573, 0.908, 2.252], [0.0, 3.632, 2.252], [-1.573, 2.724, 2.919], [0.0, 0.0, 2.919], [1.573, 2.724, 2.919], [-1.574, 2.726, 4.819], [0.003, 0.001, 4.819], [1.574, 2.722, 4.819], [-3.145, 3.632, 5.392], [-1.572, 0.908, 5.38], [0.0, 3.632, 5.381], [-1.572, 0.909, 7.343], [0.0, 3.633, 7.347], [-3.145, 3.633, 7.37], [1.574, 2.735, 8.008], [-1.565, 2.72, 8.008], [-0.009, 5.446, 8.008], [1.577, 2.722, 9.91], [-1.574, 2.724, 9.91], [-4.715, 2.728, 9.91], [-3.144, 3.633, 10.424], [0.002, 3.632, 10.441], [3.147, 3.632, 10.463], [0.002, 3.63, 12.516], [-1.572, 0.913, 12.556], [1.576, 0.912, 12.762], [3.938, 2.275, 14.844], [-0.787, 2.263, 14.844], [1.588, 3.625, 14.846], [-3.144, 3.63, 16.326], [0.004, 3.629, 17.13], [3.148, 3.627, 17.674], [0.792, 2.257, 19.393], [0.795, 4.989, 19.408], [-1.572, 3.624, 19.394], [3.14, 3.625, 21.069], [-3.122, 3.643, 21.706], [-0.009, 3.621, 22.21]]}, "structure_relaxed_in_r2scan": {"lattice_angstrom": [[4.718, 2.724, 0.0], [-4.718, 2.724, 0.0], [-0.122, -1.024, 37.166]], "species": ["Pt", "Pt", "Pt", "La", "Pt", "La", "N", "Ga", "Ga", "N", "N", "N", "Ga", "Al", "Al", "Al", "N", "N", "N", "Ga", "Ga", "Ga", "N", "N", "N", "Al", "Al", "Al", "N", "N", "N", "Ga", "Ga", "Ga", "N", "N", "N", "Al", "Al", "Al", "N", "N", "N", "Ga", "Ga", "Ga", "N", "N", "N", "Al", "Al", "Al", "N", "N", "N", "Pt", "Pt", "La", "Pt", "Pt", "Pt", "La", "Pt", "La", "Pt", "Pt", "Pt", "La", "Pt", "La"], "cartesian_positions_angstrom": [[0.079, 1.933, -13.264], [-2.255, 3.282, -13.221], [2.444, 3.29, -13.216], [0.085, 4.653, -11.677], [-1.48, 1.741, -10.747], [1.664, 1.964, -10.459], [-0.26, 3.384, -9.855], [-1.541, 1.004, -8.248], [-0.043, 3.621, -8.007], [1.605, 2.739, -7.367], [4.652, 2.708, -7.305], [-1.533, 2.672, -7.208], [-3.138, 3.572, -7.492], [-1.539, 2.69, -5.34], [-0.049, -0.02, -5.386], [1.585, 2.76, -5.417], [-3.153, 3.632, -4.884], [-1.578, 0.894, -4.794], [0.013, 3.628, -4.814], [-3.145, 3.632, -2.846], [-1.573, 0.908, -2.846], [0.0, 3.632, -2.846], [-1.573, 2.724, -2.178], [0.0, 0.0, -2.178], [1.573, 2.724, -2.178], [-1.573, 2.724, -0.286], [0.0, 0.0, -0.286], [1.573, 2.724, -0.286], [-3.145, 3.632, 0.286], [-1.573, 0.908, 0.286], [0.0, 3.632, 0.286], [-3.145, 3.632, 2.252], [-1.573, 0.908, 2.252], [0.0, 3.632, 2.252], [-1.573, 2.724, 2.919], [0.0, 0.0, 2.919], [1.573, 2.724, 2.919], [-1.572, 2.725, 4.821], [0.002, 0.0, 4.821], [1.574, 2.723, 4.821], [-3.144, 3.632, 5.386], [-1.571, 0.908, 5.378], [0.002, 3.632, 5.379], [-1.57, 0.908, 7.348], [0.003, 3.632, 7.349], [-3.142, 3.632, 7.363], [1.577, 2.729, 8.004], [-1.565, 2.721, 8.004], [-0.002, 5.446, 8.004], [1.58, 2.727, 9.908], [-1.567, 2.721, 9.907], [-4.716, 2.726, 9.907], [-3.14, 3.632, 10.442], [0.005, 3.633, 10.444], [3.15, 3.632, 10.459], [0.01, 3.631, 12.515], [-1.57, 0.908, 12.551], [1.576, 0.906, 12.758], [3.931, 2.279, 14.83], [-0.788, 2.26, 14.83], [1.592, 3.631, 14.835], [-3.145, 3.631, 16.325], [-0.001, 3.63, 17.094], [3.135, 3.629, 17.668], [0.776, 2.266, 19.371], [0.774, 4.988, 19.385], [-1.583, 3.623, 19.361], [3.138, 3.62, 21.038], [-3.14, 3.631, 21.657], [-0.013, 3.642, 22.183]]}}], "notes_on_the_results": {"notes": ["the search could add or remove atoms at the chemical potentials given, as if from a reservoir, and the interface energy includes what that gained; had the two crystals been their only source, with pure elements left over or the alloy's proportions shifted, the same cells would give 1.71 J/m², or less if those elements reacted in turn"]}, "run_times": ["structure search with the learned potential PET-MAD (70 atoms): 382 s on 16 vCPUs (AMD EPYC).", "r²SCAN relaxation in our DFT code (70 atoms): 186 s on 16 vCPUs (Intel Xeon).", "r²SCAN single point in our DFT code (70 atoms): 282 s on 16 vCPUs (Intel Xeon)."]}